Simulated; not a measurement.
{"formula": "Al4Sb3As", "space_group": "P-43m", "property": "point defect", "of": {"defect": "Sb vacancy"}, "method": {"name": "r²SCAN+rVV10 supercell at one k-point, searched from several starting structures in PBEsol, corrected for its size, and set against HSE06's band edges, with the energies of the states that are stable or nearly so from a larger supercell of 96 atoms", "program": "VASP 6.6.1, with our DFT code for the band edges and the permittivity, and pydefect 0.10.1 for the correction", "known_error": "Seven anion vacancies' levels were 0.6 eV from measured ones on average; formation energies were 0.5 eV off for Schottky and Frenkel pairs, nearly all in halides, and a like calculation of neutral oxygen vacancies was 0.8 eV off; those tests had no larger supercell."}, "notes": ["Charges from +3 to −3 were calculated, in a supercell of 48 atoms whose images lie 10.5 Å apart. There, at one mean-value k-point, away from Γ, VASP relaxed 19 defect structures with PBEsol, and then, with r²SCAN+rVV10, the best at each charge that the defect held. A relaxation stops, often at its first step in the second functional, once it is predicted to gain under 4 meV more in the first or 8 meV in the second, and that gain is counted. One that runs out of steps may have up to 50 meV left. The size correction (after Kumagai and Oba) uses a static permittivity of 11.3.", "The remaining notes are on the crystal's structure and ground state.", "Without spin–orbit coupling, a narrow gap in r²SCAN+rVV10 of a compound of Sb, Te, Hg or Tl can be too wide as well as too narrow.", "With spin–orbit coupling a gap in r²SCAN+rVV10 is usually too narrow, so it needn't be nearer the real one than the gap without."], "values": {"host_band_gap_eV": 1.42, "stable_charges": [1, -1], "further_charges_may_be_stable": true, "transition_levels": [{"charges": "+1/-1", "above_valence_band_eV": 0.55, "below_conduction_band_eV": 0.87}], "formation_energy_with_fermi_level_at_valence_band_top_eV": {"+3": 2.73, "+2": 2.77, "+1": 2.57, "0": 3.18, "-1": 3.66, "-2": 5.14, "-3": 7.02}, "formation_energy_with_fermi_level_in_mid_gap_eV": 2.96, "growth_for_these_energies": {"favours_the_defect": "most", "chemical_potentials_from_elements_at_0_K_eV": {"Sb": -0.47}, "in_equilibrium_with": ["the phases into which the crystal would decompose, in its place", "elemental Al", "solid AlAs from the Materials Project"]}, "opposite_growth": {"chemical_potentials_from_elements_at_0_K_eV": {"Sb": 0.0}, "in_equilibrium_with": ["the phases into which the crystal would decompose, in its place", "elemental Sb"], "adds_to_formation_energy_eV": 0.48}, "capture_of_a_carrier": {"charge_before": 1, "captures": "electron", "zero_phonon_line_eV": 0.81, "relaxation_energy_eV": 0.41, "mean_phonon_energy_meV": 16, "huang_rhys_factor": 25.9, "classical_barrier_to_nonradiative_capture_eV": 0.09, "emission_peak_if_radiative_eV": 0.39, "emission_width_at_300_K_eV": 0.35}}, "structure": {"cell": {"a": 6.035}, "sites": [["Al", "4e", 0.2402, 0.2402, 0.2402], ["Sb", "3c", 0, 0.5, 0.5], ["As", "1a", 0, 0, 0]], "relaxed_in": "r²SCAN+rVV10", "starting_structure": "an ordered model of a disordered alloy, made by putting other elements into a structure from the Materials Project or the Crystallography Open Database and relaxing it with the learned potential PET-OMat"}, "ground_state": {"method": "r²SCAN+rVV10", "program": "our DFT code", "energy_above_hull_meV_per_atom": 25, "magnetic_order": "none"}, "notes_on_the_results": {"notes": ["Aligned by the mean electrostatic potential, HSE06's valence-band top lies 0.21 eV below r²SCAN+rVV10's, and its conduction-band bottom 0.08 eV above r²SCAN+rVV10's, whose gap is 1.13 eV with the supercell's settings. These values leave out spin–orbit coupling, which narrows the ground state's gap by 0.18 eV. Unless it is said below, a deep level stays put while those edges move, so its depth changes by that edge's shift.", "With r²SCAN+rVV10, VASP also relaxed the states that are stable or nearly so in a larger supercell, of 96 atoms whose images lie 14.8 Å apart, and corrected them likewise. That changed their energies by −0.11 eV at +3, −0.11 eV at +2, −0.10 eV at +1, −0.18 eV at 0, −0.14 eV at −1 and −0.27 eV at −2. The results include those changes, while the structures, the relaxation that follows a capture and any other state's energy are the first cell's. Counting from the valence-band top, the first cell alone gave (+1/−1) at 0.57 eV. A still larger cell might move the formation energy by up to as much again, either way.", "The level (+1/−1) takes more than one electron at once, but there the charge 0 lies 0.06 eV higher, so near that a negative U isn't shown.", "At a charge of +1, its 4 nearest Al (at first 2.65 Å away) move by up to 0.4 Å outwards and 0.5 Å inwards. At a charge of −1, its 4 nearest Al (at first 2.65 Å away) move about 0.45 Å inwards.", "At a charge of +3 it or the atoms near it can rearrange, but the best such structure that was found misses being stable by 0.16 eV where it comes nearest: its 4 nearest Al (at first 2.65 Å away) move about 0.5 Å outwards.", "These energies put the crystal 25 meV per atom above its competing phases of other formulas, which is within the functional's error, so it is taken as level with them, which narrows the chemical potentials' range or fixes them.", "At a charge of +1 the defect can capture an electron from the conduction-band bottom, which frees 0.81 eV. The atoms then move, by 8.7 amu^½ Å in mass-weighted distance, and give 0.41 eV to phonons, so the emission peaks at 0.39 eV. Of that relaxation, 0.02 eV is the correction for the cell's size, mostly for the ions' polarisation beyond it. The motion and its forces are only those within the cell. By the forces that set off that motion, the phonons' mean energy is 16 meV, and so the Huang–Rhys factor is 26. That makes the band 0.19 eV wide at half its height in the cold, and 0.35 eV at 300 K. The two states' parabolas cross 0.09 eV up, which is the classical barrier to capture without light. Any error in HSE06's gap passes into these energies. This capture is at the level (+1/0), 0.61 eV above the valence-band top and 0.81 eV below the conduction-band bottom. That isn't among the levels above, since the state at a charge of 0 misses being stable by 0.06 eV where it comes nearest. In that state, with one unpaired electron, its 4 nearest Al (at first 2.65 Å away) move about 0.4 Å inwards. Stiff modes rule the phonons' mean energy, so the Huang–Rhys factor is a lower bound. In our tests in GaN, this method's emission peaks were 0.15 to 0.9 eV too low.", "The size correction reaches 1.9 eV in the first supercell, so the energy at a charge of −3 is less sure."]}, "run_times": {"this_property": ["Our DFT code, r²SCAN single point, 2 runs (8 atoms): 6 s (54 k-points) and 7 s (256 k-points) on 4 vCPUs (AMD EPYC).", "Our DFT code, r²SCAN single point with band energies, 3 runs (8 atoms): from 5 s (54 k-points, bands at 4 k-points) to 6 s (5×5×5 k-mesh, bands at 4 k-points) on 4 vCPUs (AMD EPYC), summing to 17 s.", "Our DFT code, HSE06 single point with band energies (8 atoms, 5×5×5 k-mesh, bands at 1 k-point): 32 s on 16 vCPUs (AMD EPYC).", "Our DFT code, r²SCAN DFPT Γ-point phonons, permittivity and Born charges with their ground state (8 atoms, 5×5×5 k-mesh, 5×5×5 k-mesh for the density and further k-points of its own for the field's response): 25 s on 16 vCPUs (AMD EPYC).", "pydefect, finite-size charge corrections, 28 runs: 2 to 4 s each on 4 vCPUs (Intel Xeon), summing to 58 s.", "Its runs, timed or not, include those on the perfect crystal, and any on an element, but not those behind its hull of competing phases."]}}